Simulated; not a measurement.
{"formula": "Y15Si9C", "space_group": "P6_3mc", "property": "orbital make-up of the electronic states", "method": {"name": "r²SCAN, with Löwdin's projections of the states", "program": "our DFT code", "known_error": "In our tests on 61 crystals, our DFT code and VASP agreed within 0.05 eV on a centre and 1 point on a share nine times in ten, but another choice of orbitals often changes a share by 10 to 60% of itself, and typically moves a centre by 0.1 eV, or by 0.3 for an early metal's d and 0.7 for a metal's p."}, "notes": ["Our DFT code projects the states on free atoms' orbitals, made orthogonal by Löwdin's method, and our own script averages over energy, so counts and shares are approximate.", "A shell's centre is the mean energy of the middle 80% of its filled states, over all its element's atoms, and its marks are the means around their 10% and 90% points. Its count includes its share of the bonds, so a formally empty shell has one too.", "Energies are from the Fermi level, and states are counted down to −17 eV. A shell may have gaps between its marks, so its centre is a mean and needn't be a level. Weight in a distant band can pull a mark far out, and the centre too.", "Densities of states are of both spins, and are converged to about 5%, except beside narrow peaks and in dips. Those at the Fermi level are averaged over about 0.1 eV, so beside a steep edge they take in its tail.", "The rest of the states lies in shells that aren't named, such as most elements' outer s, or in no orbital, as between the atoms. Most metals' empty p shells aren't projected on, so their neighbours' counts and shares take in part of that weight.", "The d shell of Y is wide enough to take in part of the neighbours' states, so its weight in the filled states and at the Fermi level can be too high."], "caution": "The crystal's structure or ground state is in some doubt; see the notes after the results.", "values": {"filled_shells": {"Y 4d": {"electrons_per_atom": 2.0, "centre_eV": -2.1, "lower_mark_eV": null, "upper_mark_eV": -0.4}, "Si 3p": {"electrons_per_atom": 3.2, "centre_eV": -2.08, "lower_mark_eV": -3.5, "upper_mark_eV": -1.0}, "C 2p": {"electrons_per_atom": 3.3, "centre_eV": -2.1, "lower_mark_eV": -3.4, "upper_mark_eV": -1.1}}, "states_at_the_fermi_level_per_eV_per_atom": 0.56, "mean_states_per_eV_per_atom_in_ranges_from_the_fermi_level": {"−1.5 to 0 eV": 0.6, "−0.3 to 0 eV": 0.4, "0 to 0.3 eV": 0.54, "0 to 1.5 eV": 0.67}, "shares_at_the_fermi_level_percent": {"Y 4d": 83, "Si 3p": 7, "C 2p": 1, "the rest": 8}, "states_at_the_fermi_level_per_eV_per_atom_of_its_element": {"Y 4d": 0.78, "Si 3p": 0.12, "C 2p": 0.14}}, "structure": {"cell": {"a": 14.595, "c": 6.49}, "sites": [["Y", "6c", 0.0808, 0.9192, 0], ["Y", "6c", 0.2543, 0.7457, 0.45], ["Y", "6c", 0.4127, 0.5873, 0.0121], ["Y", "12d", 0.0146, 0.3406, 0.736], ["Si", "6c", 0.1321, 0.8679, 0.4661], ["Si", "6c", 0.1991, 0.8009, 0.0168], ["Si", "6c", 0.4666, 0.5334, 0.4737], ["C", "2b", "1/3", "2/3", 0.2323]], "relaxed_in": "r²SCAN", "starting_structure": "a calculated one from the Materials Cloud three-dimensional crystals database, as copied in the data set Massive Atomic Diversity"}, "ground_state": {"method": "r²SCAN", "program": "our DFT code", "energy_above_hull_meV_per_atom": 0, "magnetic_order": "ferromagnetic", "kind_of_order_is_decided_in_this_method": false}, "notes_on_the_results": {"notes": ["Part of Y 4d lies far down, among the s bands, which pull its lower mark down to −6.3 eV, so that isn't given as a value.", "Within 1.5 eV of the Fermi level the density of states, per eV and atom and averaged over about 0.1 eV, is highest (0.98) at −1.05 eV. It stays above half of that from −2.88 to −0.73 eV, which reaches beyond those 1.5 eV. Within 1.5 eV of the Fermi level it is lowest (0.16) at −0.60 eV.", "The remaining notes are on the crystal's structure and ground state.", "DFT often gives a metal weak moments that the real one lacks, so this one's may not be real."]}, "run_times": {"this_property": ["Our DFT code, r²SCAN single point with density of states (50 atoms, 54 k-points, 360-point k-mesh for the density of states, spin-polarised): 21 min on 16 vCPUs (AMD EPYC)."]}}